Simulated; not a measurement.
{"formula": "CuCrRuO6", "space_group": "Cc", "property": "orbital make-up of the electronic states", "method": {"name": "r²SCAN+U (U = 3 eV on Cu and 1 eV on Cr), with Löwdin's projections of the states", "program": "our DFT code", "known_error": "In our tests on eleven compounds of Cr to Ni, VASP's U, which acts on other orbitals than our DFT code's, gave the d states 1 to 9 points more of the valence edge, in one made the lowest empty state another band's, and moved the d states' centre up by up to 0.4 eV and the anion's p down by up to 0.6 in the five where those were compared, while another choice of orbitals often changes a share by 10 to 60% of itself."}, "notes": ["Our DFT code projects the states on free atoms' orbitals, made orthogonal by Löwdin's method, and our own script averages over energy, so counts and shares are approximate.", "A shell's centre is the mean energy of the middle 80% of its filled states, over all its element's atoms, and its marks are the means around their 10% and 90% points. Its count includes its share of the bonds, so a formally empty shell has one too.", "What a shell has below the lowest energy that is counted, as in the 2s bands of N, O and F, is left out, so its count can be short.", "Energies are from the valence-band top, and states are counted down to −12 eV. A shell may have gaps between its marks, so its centre is a mean and needn't be a level. Weight in a distant band can pull a mark far out, and the centre too.", "The U lowers the filled states of the shell that it acts on and raises the empty ones, so these figures depend on its size.", "The shares of the highest filled and the lowest empty state are means over any states that are degenerate with them. Those within 0.3 eV can differ, since a flatter band nearby can outweigh that state.", "The rest of the states lies in shells that aren't named, such as most elements' outer s, or in no orbital, as between the atoms. Most metals' empty p shells aren't projected on, so their neighbours' counts and shares take in part of that weight.", "The remaining notes are on the crystal's structure and ground state.", "A non-collinear magnetic order, of which none was calculated, may be lower.", "r²SCAN+U can choose the wrong magnetic order, or give one to a crystal that really has none.", "Where Cu is beyond divalent, the gap and the moments can be false: r²SCAN with a U gave both to LaCuO₃, whose films are paramagnetic metals (Wang et al., arXiv:2504.07369, 2025).", "With a U, an order of the d orbitals can distort a crystal far more than it really does."], "caution": "The crystal's structure or ground state is in some doubt; see the notes after the results.", "structure": {"cell": {"a": 5.12, "b": 8.263, "c": 8.803, "beta": 94.01}, "sites": [["Cu", "4a", 0, 0.0029, 0], ["Cr", "4a", 0.0006, 0.3229, 0.739], ["Ru", "4a", 0.0041, 0.3312, 0.2583], ["O", "4a", 0.1272, 0.4979, 0.6373], ["O", "4a", 0.1536, 0.17, 0.6329], ["O", "4a", 0.1654, 0.1794, 0.1284], ["O", "4a", 0.3413, 0.3205, 0.3726], ["O", "4a", 0.3422, 0.3292, 0.8664], ["O", "4a", 0.3756, 0.0018, 0.3643]], "relaxed_in": "r²SCAN+U (U = 3 eV on Cu and 1 eV on Cr)", "starting_structure": "a calculated one from the Alexandria database"}, "values": {"filled_shells": {"Cu 3d": {"electrons_per_atom": 9.2, "centre_eV": -3.89, "lower_mark_eV": -6.1, "upper_mark_eV": -1.9}, "Cr 3d": {"electrons_per_atom": 3.9, "centre_eV": -3.5, "lower_mark_eV": -6.4, "upper_mark_eV": -0.6}, "Ru 4d": {"electrons_per_atom": 5.5, "centre_eV": -4.78, "lower_mark_eV": -7.0, "upper_mark_eV": -0.7}, "O 2p": {"electrons_per_atom": 4.8, "centre_eV": -3.78, "lower_mark_eV": -6.6, "upper_mark_eV": -1.2}}, "shares_within_0.3_eV_of_the_valence_band_top_percent": {"O 2p": 57, "Ru 4d": 27, "Cr 3d": 10, "Cu 3d": 3, "the rest": 3}, "shares_within_0.3_eV_of_the_conduction_band_bottom_percent": {"O 2p": 52, "Ru 4d": 38, "Cr 3d": 5, "Cu 3d": 3, "the rest": 3}, "shares_of_the_highest_filled_state_percent": {"O 2p": 61, "Ru 4d": 26, "Cr 3d": 10, "Cu 3d": 1, "the rest": 2}, "shares_of_the_lowest_empty_state_percent": {"O 2p": 51, "Ru 4d": 37, "Cr 3d": 7, "Cu 3d": 2, "the rest": 3}}, "ground_state": {"method": "r²SCAN+U", "program": "our DFT code", "energy_above_hull_meV_per_atom": 120, "magnetic_order": "antiferromagnetic"}, "notes_on_the_results": {"notes": ["The remaining notes are on the crystal's structure and ground state.", "The crystal's relaxation began in space group P-31c with 18 atoms in the primitive cell, and didn't keep that symmetry.", "Against the structure on which the magnetic orders were first compared, the lowest one's relaxation shifts atoms by up to 0.10 Å.", "The electrons with a U may settle in several states, and this is the lowest that a search found in this cell.", "The crystal has moments on Ru, which has no U, and in our tests on such compounds so narrow a gap in r²SCAN+U was typically a seventh of HSE06's.", "The ground state leaves out spin–orbit coupling, which is strong on Ru, and can change or remove the moments, and with them the order and any gap."]}, "run_times": {"this_property": ["Our DFT code, r²SCAN+U single point with density of states (18 atoms, 196 k-points, 1,183-point k-mesh for the density of states, spin-polarised): 4.6 min on 16 vCPUs (AMD EPYC)."]}}